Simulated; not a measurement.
{"formula": "MgH2", "space_group": "P4_2/mnm", "property": "relaxed structure and ground state", "method": {"name": "vdW-DF2", "program": "VASP 6.6.1", "in_general": "The crystal is relaxed with density functional theory in VASP, a plane-wave PAW code, using vdW-DF2, a nonlocal van der Waals functional, with spin. DFT starts from a learned potential's guess (PET-MAD or PET-OMat) where that lies near the starting structure, and from the starting structure too where the guess goes far. A few collinear magnetic orders are tried wherever a moment survives, and the relaxation keeps the starting symmetry unless such an order lowers it. All this is at 0 K, for perfectly ordered crystals, without zero-point energy, spin–orbit coupling or a Hubbard U. VASP gives the energies, forces and stresses, and our own optimiser moves the atoms and the cell, with the stress corrected for the finite cutoff."}, "structure": {"cell": {"a": 4.544, "c": 3.003}, "sites": [["Mg", "2a", 0, 0, 0], ["H", "4f", 0.3041, 0.3041, 0]], "relaxed_in": "vdW-DF2", "starting_structure": "a measured one from the Crystallography Open Database", "before_relaxation": {"space_group": "P4_2/mnm", "cell": {"a": 4.517, "c": 3.021}, "sites": [["Mg", "2a", 0, 0, 0], ["H", "4f", 0.306, 0.306, 0]]}}, "values": {"volume_Å3_per_atom": 10.33, "density_g_per_cm3": 1.41, "formation_energy_eV_per_atom": -0.377, "band_gap_eV": 4.3, "least_direct_gap_eV": 5.02, "magnetic_order": "none"}, "measured": ["Measured at an unlisted temperature: a = 4.517 Å and c = 3.021 Å (Ellinger et al., Journal of the American Chemical Society 77, 2647, 1955; COD 4124639). The relaxed volume is 0.6% larger. In the measured cell, the relaxed fractional coordinates put every atom within 0.02 Å of its measured place."], "notes_on_the_results": {"notes": ["Relaxed MgH₂: space group P4_2/mnm, 6 atoms in the primitive cell, 10.33 Å³ per atom, 1.41 g/cm³", "Neighbours: Mg has 6 H (2 at 1.95 and 4 at 1.96 Å) [MgH₆ octahedron, angles 80 to 100°]. H has 3 Mg (1 at 1.95 and 2 at 1.96 Å). The shortest Mg–Mg distance is 3.00 Å.", "Formation energy: −0.377 eV per atom, from hcp Mg (space group P6_3/mmc) and H₂ molecules.", "Magnetism: no moments survive from a start with parallel spins.", "Band gap (vdW-DF2): 4.30 eV, indirect, from a point near k = (0.17, 0.14, 0.09) to a point near k = (0.4, 0.4, 0.5). The least direct gap is 5.02 eV, at a point near k = (0.36, 0.36, 0.5). Here k is in the reciprocal axes of the conventional cell."]}, "run_times": {"this_calculation": ["VASP, vdW-DF2 single point, 2 runs (6 atoms): 11 s (72 k-points, spin-polarised, light settings) and 22 s (300 k-points) on 16 vCPUs.", "The learned potential PET-OMat, finite-difference Hessian to precondition DFT's relaxation (6 atoms): 13 s on 4 vCPUs (Intel Xeon).", "VASP, vdW-DF2 relaxation (6 atoms, 72 k-points, 4 steps): 28 s on 16 vCPUs (Intel Xeon).", "VASP, vdW-DF2 single point with band energies (6 atoms, 144 k-points, bands at 151 k-points): 7.2 min on 16 vCPUs (AMD EPYC).", "Together these used 2.2 vCPU-hours."]}}